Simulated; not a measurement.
{"formula": "Ca2GdRuO6", "space_group": "Pc", "property": "electric field gradients and quadrupole couplings", "method": {"name": "r²SCAN", "program": "dft", "known_error": "In our tests on 74 crystals, none a known magnet or with a U, 83 quadrupole couplings lay typically 10% from the measured ones, but small ones can be far off, and in four salts with nearly degenerate d orbitals Fe's Mössbauer splittings were mostly 1.6 to 3 times too large."}, "notes": ["The gradients are for atoms at rest. Vzz is the tensor's principal value of largest size. A coupling is the size of eQVzz/h, for the isotope's tabulated quadrupole moment Q (Stone, IAEA, INDC(NDS)-0833, 2021). A site's number counts its element's sites in the structure's order.", "Spin–orbit coupling is left out, which can move the gradients at and beside Gd. In our tests it moved some heavy elements' by next to nothing, and Bi's in Bi₂Se₃ by over half.", "The gradient at Gd is less sure than the known error says: in our tests on three metals, Gd's was 0.4 to 1.6 times the measured one.", "The gradients are those of the magnetic state, whose order, uneven filling of the orbitals or slight distortion can give a site a gradient or an asymmetry that the structure's symmetry forbids. Where it makes a site's atoms differ, the largest is given. An NQR line leaves out the hyperfine field of that order, which would split it.", "The remaining notes are on the crystal's structure and ground state.", "r²SCAN can choose the wrong magnetic order, or give one to a crystal that really has none."], "caution": "Some of these results are doubtful; see the notes after them.", "values": {"sites": {"Ca1": {"Vzz_1e21_V_per_m2": -2.87, "asymmetry": 0.72, "isotope": "43Ca", "quadrupole_coupling_size_MHz": 2.83, "highest_NQR_line_MHz": 0.573}, "Ca2": {"Vzz_1e21_V_per_m2": -1.43, "asymmetry": 0.45, "isotope": "43Ca", "quadrupole_coupling_size_MHz": 1.41, "highest_NQR_line_MHz": 0.296}, "Gd": {"Vzz_1e21_V_per_m2": -18.3, "asymmetry": 0.8, "isotope": "155Gd", "quadrupole_coupling_size_MHz": 563, "highest_NQR_line_MHz": 310}, "Ru": {"Vzz_1e21_V_per_m2": -2.38, "asymmetry": 0.52, "isotope": "101Ru", "quadrupole_coupling_size_MHz": 26.5, "highest_NQR_line_MHz": 7.58}, "O1": {"Vzz_1e21_V_per_m2": 5.93, "asymmetry": 0.14, "Vzz_axis": "towards a neighbouring Ru", "isotope": "17O", "quadrupole_coupling_size_MHz": 3.67, "highest_NQR_line_MHz": 1.1}, "O2": {"Vzz_1e21_V_per_m2": 6.46, "asymmetry": 0.18, "Vzz_axis": "towards a neighbouring Ru", "isotope": "17O", "quadrupole_coupling_size_MHz": 4.0, "highest_NQR_line_MHz": 1.19}, "O3": {"Vzz_1e21_V_per_m2": 5.16, "asymmetry": 0.38, "Vzz_axis": "towards a neighbouring Ru", "isotope": "17O", "quadrupole_coupling_size_MHz": 3.2, "highest_NQR_line_MHz": 0.934}, "O4": {"Vzz_1e21_V_per_m2": 6.13, "asymmetry": 0.59, "Vzz_axis": "towards a neighbouring Ru", "isotope": "17O", "quadrupole_coupling_size_MHz": 3.8, "highest_NQR_line_MHz": 1.08}, "O5": {"Vzz_1e21_V_per_m2": 6.14, "asymmetry": 0.43, "Vzz_axis": "towards a neighbouring Ru", "isotope": "17O", "quadrupole_coupling_size_MHz": 3.8, "highest_NQR_line_MHz": 1.1}, "O6": {"Vzz_1e21_V_per_m2": 4.93, "asymmetry": 0.73, "Vzz_axis": "towards a neighbouring Ru", "isotope": "17O", "quadrupole_coupling_size_MHz": 3.05, "highest_NQR_line_MHz": 0.843}}}, "structure": {"cell": {"a": 5.499, "b": 5.825, "c": 9.692, "beta": 124.65}, "sites": [["Ca", "2a", 0, 0.1897, 0], ["Ca", "2a", 0.2644, 0.2433, 0.7463], ["Gd", "2a", 0.5293, 0.3159, 0.491], ["Ru", "2a", 0.7631, 0.2492, 0.2456], ["O", "2a", 0.1201, 0.1943, 0.4735], ["O", "2a", 0.4191, 0.3079, 0.0183], ["O", "2a", 0.5279, 0.0779, 0.3029], ["O", "2a", 0.6606, 0.4743, 0.819], ["O", "2a", 0.8517, 0.0364, 0.6727], ["O", "2a", 0.9957, 0.4322, 0.1932]], "relaxed_in": "r²SCAN", "starting_structure": "a guess, made by putting other elements into another crystal's structure, and relaxing or resizing it with learned potentials"}, "ground_state": {"method": "r²SCAN", "program": "dft", "energy_above_hull_meV_per_atom": 0, "magnetic_order": "antiferromagnetic"}, "notes_on_the_results": {"notes": ["By Löwdin's projections, O2's p orbital along the axis of Vzz holds 1.55 electrons, and the two across it 1.71 each on average; O4's p orbital along the axis of Vzz holds 1.55 electrons, and the two across it 1.71 each on average; O5's p orbital along the axis of Vzz holds 1.55 electrons, and the two across it 1.71 each on average. These counts move charge from anions to cations, so they compare only between sites with like neighbours, and to about 0.03 electron. In our tests an imbalance of under 0.2 electron followed the gradient poorly.", "Where the asymmetry is near 1, Vzz's sign and axis say little.", "The remaining notes are on the crystal's structure and ground state.", "Without a U, the gap in r²SCAN of a compound with moments on an open d shell can be several times too narrow.", "The ground state leaves out spin–orbit coupling, which is strong on Ru, and can change or remove the moments, and with them the order and any gap."]}, "run_times": {"this_property": ["r²SCAN single point with electric field gradients (20 atoms, 150 k-points, spin-polarised): 2.7 min on 16 vCPUs (Intel Xeon).", "r²SCAN single point (20 atoms, 150 k-points, spin-polarised): 3.2 min on 16 vCPUs (Intel Xeon).", "Together these used 94 vCPU-minutes."]}}